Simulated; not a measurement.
{"formula": "SnBi2Se", "space_group": "P2_1/m", "property": "optical response and colour of a metal", "method": {"name": "r²SCAN+rVV10", "program": "dft", "known_error": "In our tests on 21 metals, its reflectance near 633 nm missed the measured one by 4 percentage points in the median, but by 19 to 28 in copper, TiN and AuAl₂, and in an earlier test by 38 in VN."}, "notes": ["The spectrum is that of independent particles, without local fields or spin–orbit coupling. The free electrons' damping isn't calculated, but taken as 0.1 eV. The transitions between bands are smeared by 0.1 eV, and their lifetimes, which would smooth peaks and dips, are left out.", "A reflectance is a flat surface's at normal incidence, and the colour is that of its mirror reflection in daylight. They and ε are means over polarisations. The film is free-standing and has that mean ε, and the sunlight is AM1.5G. The sphere is far smaller than the wavelength, and a value for a range is a mean over photon energy. The dip is the lowest clear local minimum from 390 to 750 nm, and its place is only rough.", "Local fields would change ε most for light polarised perpendicular to its layers.", "The lowest plasmon is taken as the first energy at which ε₁ rises through zero with an ε₂ under 2, or under 5 if that zero is sharp. The strongest peak of energy loss can lie far higher. Over 8 eV ε₁ often grazes zero, so the plasmon can be many eV wide, and another zero could have counted. Its energy hasn't been tested against measurement."], "values": {"unscreened_plasma_energy_of_free_electrons_eV": 4.71, "least_unscreened_plasma_energy_over_polarisations_eV": 1.03, "polarisation_of_plasmon_and_onset": "in the direction in which the crystal conducts best", "lowest_plasmon_eV": 14.85, "interband_onset_eV": null, "reflectance_percent": {"450 nm": 52, "550 nm": 53, "633 nm": 54, "650 nm": 56}, "permittivity_at_633_nm": {"ε1": -0.31, "ε2": 14}, "dip_in_reflectance": {"wavelength_nm": 480, "reflectance_percent": 50}, "interband_ε2": {"0.5 eV": 61, "0.75 eV": 32, "1 eV": 21, "1.25 eV": 17, "1.5 eV": 17, "2 eV": 14, "3 eV": 16, "5 eV": 6.1}, "plasmonic_quality_−ε1/ε2_at_633_nm": 0.02, "colour_CIELAB": {"L*": 78, "a*": 1, "b*": 1, "C*": 1}, "sunlight_absorbed_by_an_opaque_piece_percent": 38, "daylight_through_a_10_nm_film_percent": 31, "width_of_hyperbolic_range_eV": 1.09, "absorption_of_a_small_sphere_in_water_um2_per_um3": {"400 to 700 nm": 16, "700 to 1350 nm": 3.8}, "mean_interband_ε2_from_800_to_2500_nm": 26}, "structure": {"cell": {"a": 4.536, "b": 4.391, "c": 12.486, "beta": 91.86}, "sites": [["Sn", "2e", 0.1827, 0.25, 0.1162], ["Bi", "2e", 0.7221, 0.25, 0.3524], ["Bi", "2e", 0.7726, 0.25, 0.5961], ["Se", "2e", 0.2258, 0.25, 0.8988]], "relaxed_in": "r²SCAN+rVV10", "starting_structure": "a calculated one from the Alexandria database"}, "ground_state": {"method": "r²SCAN+rVV10", "program": "dft", "energy_above_hull_meV_per_atom": 85, "magnetic_order": "none"}, "notes_on_the_results": {"notes": ["The free electrons' plasma energy is 4.71 eV (5.9 along a, 5.5 along b and 1.0 along c). The plasmon is given for light polarised in the direction in which the crystal conducts best. With the transitions between bands, the lowest plasmon lies at 14.85 eV, where that polarisation's ε₁ rises through zero and ε₂, with the free electrons' part, is 0.44.", "For light polarised in the direction in which the crystal conducts best, the ε₂ of the transitions between bands is already over 1 at 0.3 eV, the lowest energy that is looked at, so no onset is given. A clear window, in which it stays under 1 just above the plasmon, is looked for only where the plasmon lies under 5 eV.", "At 633 nm, by axis, ε is −7.6 + 13i along a, −5.5 + 12i along b and 12 + 17i along c. Depending on the polarisation, the reflectance runs from 45 to 61%, a contrast of 16 points.", "The absorption of a small sphere of it in water has no strong, clear peak between 0.5 and 5 eV, but rises to 87 μm² per μm³ by 5 eV. The sphere's plasmon needs ε₁ near −3.5 and a small ε₂.", "From 0.32 eV to 1.41 eV the crystal is hyperbolic: ε₁ is negative for one polarisation and positive for another, and in both larger in size than ε₂. The loss matters least at 1.04 eV, where ε is −43 + 25i along b and 23 + 9.3i perpendicular to the ab plane. Its lower end is set by the positive ε₁, and just beyond it ε is 18 + 18i along c. Its upper end is set by the positive ε₁, and just beyond it ε is 23 + 23i perpendicular to the ab plane."]}, "run_times": {"this_property": ["r²SCAN+rVV10 single point with independent-particle optics (8 atoms, 240 k-points, 120-point k-mesh for the optics, 129 bands, k·p interpolation between the k-points): 39 s on 16 vCPUs (Intel Xeon)."]}}